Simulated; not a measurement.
{"formula": "Sr4ZnIn3", "space_group": "P4/mmm", "property": "surface energy and work function", "of": {"face": "(1 0 0)", "termination": "half a plane of Sr, with ZnIn3 at 2.01 Å beneath it as cut"}, "method": {"name": "r²SCAN on a slab", "program": "dft", "known_error": "In our r²SCAN tests, work functions were 0.2 eV too low on average and up to 0.7 (37 faces of 16 crystals), and five elements' mean surface energies within 21% of measurement; compounds' are untested."}, "notes": ["The surface stress is rough: in our test on one face of a metal, it went from 0.8 to 1.9 N/m with the mesh and the thickness.", "The cut leaves half of one plane on each side, and a face that ends in a whole plane can have very different values.", "The cut breaks 18.5 Sr–In (3.49 to 3.53 Å), 9.3 Sr–Sr (3.80 to 4.08 Å) and 6.2 Sr–Zn (3.41 Å) bonds per nm², for the two new faces together.", "The slab is bare and stoichiometric. A learned potential (PET-OMat) chose its cut and starting positions, from which r²SCAN relaxed it, with its middle held. A reconstruction may have been missed, and no other thickness was tried."], "values": {"surface_energy_J_per_m2": 0.83, "work_function_eV": 2.61, "tensile_surface_stress_averaged_over_directions_N_per_m": 0.4, "outer_atoms_move_out_from_slab_middle_A": {"Sr": -0.23}}, "structure": {"cell": {"a": 4.012, "c": 16.161}, "sites": [["Sr", "2g", 0, 0, 0.1174], ["Sr", "2g", 0, 0, 0.3737], ["Zn", "1c", 0.5, 0.5, 0], ["In", "1d", 0.5, 0.5, 0.5], ["In", "2h", 0.5, 0.5, 0.2469]], "relaxed_in": "r²SCAN", "starting_structure": "a calculated one from the Alexandria database", "slab": {"atoms": 24, "thickness_A": 12.0, "surface_cell": {"a": 4.01, "b": 16.16, "gamma": 90.0}}}, "ground_state": {"method": "r²SCAN", "program": "dft", "energy_above_hull_meV_per_atom": 34, "magnetic_order": "none"}, "notes_on_the_results": {"notes": ["Another cut of this face gives 0.81 J/m², as the mean of its two sides.", "Another cut of this face gives 0.84 J/m², as the mean of its two sides."]}, "run_times": {"this_property": ["The learned potential PET-OMat, first guess at the structure, which DFT may not use (8 atoms): 8 s on 4 vCPUs (AMD EPYC).", "The learned potential PET-OMat, screening and relaxations of candidate slabs, 3 runs (at most 112 atoms): from 31 s (1 face) to 3.5 min (15 faces) on 16 vCPUs, summing to 4.9 min.", "r²SCAN relaxation in a fixed cell, 5 runs (cell with vacuum): from 14 s (16 atoms, 45 k-points, 5 steps) to 67 s (24 atoms, 27 k-points, 5 steps) on 16 vCPUs, summing to 3.6 min.", "r²SCAN relaxation in a fixed cell (8 atoms, 81 k-points, cell with vacuum, 4 steps): 54 s on 4 vCPUs (Intel Xeon).", "r²SCAN single point, 9 runs: from 13 s (16 atoms, 98 k-points, cell with vacuum) to 2.9 min (24 atoms, 56 k-points, cell with vacuum) on 16 vCPUs, summing to 6.8 min.", "r²SCAN single point (8 atoms, 196 k-points, cell with vacuum): 54 s on 4 vCPUs (Intel Xeon).", "Together these used 4.2 vCPU-hours.", "These runs were for 6 cuts of its faces together."]}}